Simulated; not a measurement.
{"formula": "Ti4Ga5Sn", "space_group": "P4/m", "property": "relaxed structure and formation energy", "method": {"name": "r²SCAN", "program": "dft", "known_error": "On alloys and other crystals with few anions or none in our tests, it missed measured formation enthalpies by 0.05 eV per atom and volumes by 1.5% on average. Its competing phases and elements may have used any of our builds. Put on one zero, their energies agreed within 0.13 meV per atom in nine of ten, but about one magnetic run in fifty ended in another state."}, "notes": ["A learned potential took the relaxation's first steps, and DFT finished it. No distortion of lower symmetry was looked for, except any that an order of spins or orbitals brings, so the crystal may be unstable against one.", "The values with spin–orbit coupling rest on a further run, with no atom moved. All the others leave it out.", "The hull is built from a list of measured and predicted phases of these elements, in the same method. Most of those were relaxed by a learned potential and then loosely by DFT, which in a few left the potential's cell as it was.", "In our tests the cohesive energies of 22 transition metals missed by 0.4 eV per atom on average, and a compound carries its elements' errors in proportion.", "The states at the Fermi level are averaged over about 0.1 eV.", "A label such as Ga1 counts that element's sites, in the structure's order.", "The formation energy is relative to ω-Ti (lower in r²SCAN than its usual form), α-Ga and grey Sn.", "Our list of phases has no other structure of this formula, so none was compared.", "r²SCAN puts grey tin, the reference for Sn, about 0.1 eV per atom too far below white tin, the metal (against the real difference in Mehl et al., arXiv:2010.07168). So a metal's formation energy can be about 0.1 eV too high for each Sn atom, as our fit to measured intermetallics also finds, with a wide scatter. That changes its energy above the hull only where elemental Sn is a competing phase."], "values": {"formation_energy_eV_per_atom": -0.453, "energy_above_hull_meV_per_atom": 33, "cohesive_energy_eV_per_atom": 4.07, "band_gap_eV": 0.0, "states_at_fermi_level_per_eV_per_atom": 0.38, "unenhanced_sommerfeld_coefficient_mJ_per_K2_per_mol_of_atoms": 0.89, "density_g_per_cm3": 6.74, "volume_Å3_per_atom": 16.23, "magnetic_order": "none", "formation_energy_with_spin_orbit_eV_per_atom": -0.453, "band_gap_with_spin_orbit_eV": 0.0, "states_at_fermi_level_with_spin_orbit_per_eV_per_atom": 0.38, "dimensions_of_bonding": 3, "is_polar": false, "nearest_neighbours_Å": {"Ti–Ga": 2.62, "Ga–Ga": 2.66, "Ga–Sn": 2.83}, "neighbours": {"Ti": "7 Ga at 2.62 to 2.92 Å, 2 Sn at 2.94 Å and 3 Ti (1 at 2.95 and 2 at 3.04 Å) [cuboctahedron]", "Ga1": "4 Ti at 2.62 Å and 8 Ga at 2.89 Å [cuboctahedron]", "Ga2": "5 Ga (1 at 2.66, 2 at 2.89 and 2 at 2.95 Å), 6 Ti (2 at 2.72, 2 at 2.76 and 2 at 2.92 Å) and 1 Sn at 2.83 Å [cuboctahedron]", "Sn": "4 Ga at 2.83 Å and 8 Ti at 2.94 Å [cuboctahedron]"}, "lowest_mixture_of_other_formulas": [{"formula": "TiGa2", "space_group": "I4_1/amd", "share_of_atoms": 0.7, "formation_energy_eV_per_atom": -0.483, "structure_is_from": "the Materials Project"}, {"formula": "Ti5GaSn3", "space_group": "P6_3/mcm", "share_of_atoms": 0.3, "formation_energy_eV_per_atom": -0.492, "structure_is_by_analogy": true}], "energy_above_that_mixture_meV_per_atom": 33}, "structure": {"cell": {"a": 6.362, "c": 4.01}, "sites": [["Ti", "4j", 0.1895, 0.3661, 0], ["Ga", "1a", 0, 0, 0], ["Ga", "4k", 0.0953, 0.6863, 0.5], ["Sn", "1d", 0.5, 0.5, 0.5]], "relaxed_in": "r²SCAN", "before_relaxation": {"source": "a calculated one, made by putting other elements into a structure from the Materials Project or the Crystallography Open Database and relaxing it with the learned potential PET-OMat", "space_group": "P4/m", "cell": {"a": 6.408, "c": 4.04}, "sites": [["Ti", "4j", 0.1901, 0.3672, 0], ["Ga", "1a", 0, 0, 0], ["Ga", "4k", 0.0946, 0.6877, 0.5], ["Sn", "1d", 0.5, 0.5, 0.5]]}}, "notes_on_the_results": {"notes": ["No lower state came from starting with parallel or opposed spins."]}, "run_times": {"relaxation_and_ground_state": ["The learned potential PET-MAD, first guess at the structure, which DFT may not use (10 atoms): 14 s on 4 vCPUs (AMD EPYC).", "r²SCAN single point, 6 runs (10 atoms): from 7 s (192 k-points, light settings) to 16 s (512 k-points) on 4 vCPUs (AMD EPYC), summing to 75 s.", "r²SCAN single point, 5 runs (spin-polarised, light settings): from 8 s to 12 s (both of those: 10 atoms, 192 k-points) on 16 vCPUs (AMD EPYC), summing to 48 s.", "r²SCAN relaxation (10 atoms, 216 k-points, 5 steps): 6 s on 16 vCPUs (AMD EPYC).", "r²SCAN single point with band energies (10 atoms, 252 k-points, bands at 188 k-points): 7 s on 16 vCPUs (AMD EPYC).", "r²SCAN single point with density of states (10 atoms, 128 k-points, 1,024-point k-mesh for the density of states): 8 s on 16 vCPUs (AMD EPYC).", "r²SCAN+SOC single point with density of states (10 atoms, 128 k-points, 1,024-point k-mesh for the density of states): 26 s on 16 vCPUs (AMD EPYC).", "Together these used 31 vCPU-minutes."]}}